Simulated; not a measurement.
{"formula": "Na2BaCaBr6", "space_group": "R3", "property": "orbital make-up of the electronic states", "method": {"name": "r²SCAN+rVV10, with Löwdin's projections of the states", "program": "our DFT code", "known_error": "In our tests on 61 crystals, our DFT code and VASP agreed within 0.05 eV on a centre and 1 point on a share nine times in ten, but another choice of orbitals often changes a share by 10 to 60% of itself, and typically moves a centre by 0.1 eV, or by 0.3 for an early metal's d and 0.7 for a metal's p."}, "notes": ["Our DFT code projects the states on free atoms' orbitals, made orthogonal by Löwdin's method, and our own script averages over energy, so counts and shares are approximate.", "A shell's centre is the mean energy of the middle 80% of its filled states, over all its element's atoms, and its marks are the means around their 10% and 90% points. Its count includes its share of the bonds, so a formally empty shell has one too.", "Energies are from the valence-band top, and states are counted down to −17 eV. A shell may have gaps between its marks, so its centre is a mean and needn't be a level. Weight in a distant band can pull a mark far out, and the centre too.", "The shares of the highest filled and the lowest empty state are means over any states that are degenerate with them. Those within 0.3 eV can differ, since a flatter band nearby can outweigh that state.", "The empty d shells of Ba and Ca are projected on for the shares, and not for the counts.", "The d shells of Ba and Ca are wide enough to take in part of the neighbours' states, so their weight in the filled states can be too high.", "These states are calculated without spin–orbit coupling, which would split Ba 5p and Br 4p.", "The remaining notes are on the crystal's structure and ground state.", "The gap of a halide in r²SCAN+rVV10 is typically 25 to 35% too narrow, by our tests."], "caution": "Some of these results are doubtful; see the notes after them.", "structure": {"cell": {"a": 7.503, "c": 20.13}, "sites": [["Na", "3a", 0, 0, 0], ["Na", "3a", 0, 0, 0.4902], ["Ba", "3a", 0, 0, 0.2006], ["Ca", "3a", 0, 0, 0.6878], ["Br", "9b", 0.0158, 0.3478, 0.7558], ["Br", "9b", 0.0199, 0.6196, 0.2588]], "relaxed_in": "r²SCAN+rVV10", "starting_structure": "a calculated one from the Alexandria database"}, "values": {"filled_shells": {"Ba 5p": {"electrons_per_atom": 6.0, "centre_eV": -11.0, "lower_mark_eV": -11.7, "upper_mark_eV": -11.0}, "Br 4p": {"electrons_per_atom": 5.8, "centre_eV": -0.89, "lower_mark_eV": -1.8, "upper_mark_eV": -0.2}}, "shares_within_0.3_eV_of_the_valence_band_top_percent": {"Br 4p": 98, "Ba 5d": 1, "Ca 3d": 1, "the rest": 1}, "shares_within_0.3_eV_of_the_conduction_band_bottom_percent": {"Ba 5d": 6, "Br 4p": 3, "the rest": 91}, "shares_of_the_highest_filled_state_percent": {"Br 4p": 99, "the rest": 1}, "shares_of_the_lowest_empty_state_percent": {"Ba 5d": 4, "the rest": 96}}, "ground_state": {"method": "r²SCAN+rVV10", "program": "our DFT code", "energy_above_hull_meV_per_atom": 52, "magnetic_order": "none"}, "notes_on_the_results": {"notes": ["The highest energy at which Ba 5p holds most of the states is −10.96 eV, and the next band begins 8.80 eV above that.", "The rest of the states lies in shells that aren't named, such as most elements' outer s, or in no orbital, as between the atoms. At the conduction-band bottom it is so large that the named shells are a poor description. Most metals' empty p shells aren't projected on, so their neighbours' counts and shares take in part of that weight."]}, "run_times": {"this_property": ["Our DFT code, r²SCAN+rVV10 single point with density of states, 2 runs (10 atoms, 4×4×4 k-mesh, 9×9×9 k-mesh for the density of states): 52 to 62 s each on 16 vCPUs (Intel Xeon).", "Of these, the runs added for the analysis of the shells (methods run: r²SCAN+rVV10) used 17 vCPU-minutes.", "Of these, the runs added for the analysis of the band edges (methods run: r²SCAN+rVV10) used 14 vCPU-minutes.", "A calculation may also rest on runs that weren't added for it."]}}